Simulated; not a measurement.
{"formula": "Cs2AgF4", "space_group": "Cmce", "property": "magnetic ground state among collinear orders", "method": {"name": "r²SCAN", "program": "dft", "known_error": "On insulators without a U in our tests, it told rightly whether a magnet has a net moment or is an antiferromagnet in 124 of 135, missed measured ordered moments by 0.4 μB on average, and gave an order to 9 of 22 that really have none. Its competing phases and elements may have used one too. Put on one zero, their energies agreed within 0.13 meV per atom in nine of ten, but about one magnetic run in fifty ended in another state."}, "notes": ["The moments are spins alone, and a site's is that within a sphere whose radius is about 0.4 of its atom's shortest bond.", "A label such as F1 counts that element's sites, in the structure's order."], "caution": "Some of these results are doubtful; see the notes after them.", "values": {"magnetic_order": "ferromagnetic", "kind_of_order_is_decided_in_this_method": false, "net_moment_μB_per_formula_unit": 1.0, "magnetisation_T": 0.078, "site_moments_μB": {"Ag": 0.56, "F1": 0.11, "F2": 0.11}, "list_of_orders": [{"order": "parallel spins", "energy_meV_per_magnetic_atom": 0}, {"order": "spins opposed in none of the Ag–Ag pairs at 4.56 Å and all at 7.85 Å", "energy_meV_per_magnetic_atom": 0.1}, {"order": "spins opposed in 1/4 of the Ag–Ag pairs at 4.56 Å and 1/4 at 7.85 Å", "energy_meV_per_magnetic_atom": 3.9}, {"order": "spins opposed in half of the Ag–Ag pairs at 4.56 Å and half at 7.85 Å", "energy_meV_per_magnetic_atom": 7.8}, {"order": "spins opposed in all of the Ag–Ag pairs at 4.56 Å and all at 7.85 Å", "energy_meV_per_magnetic_atom": 26}]}, "measured": ["The measured magnetic order is ferromagnetic, at 5 K, by SQUID magnetometry, on a powder (McLain et al., arXiv:cond-mat/0509194, 2005).", "A real order can be non-collinear, or repeat over a longer distance than any of the few arrangements that are calculated.", "Measured: saturation moment per atom 0.1143 μB (K2NiF4-type layered perovskite, powder, 5 K, field-magnetization scan).", "Measured: saturation moment per atom 0.1286 μB (saturation magnetization)."], "structure": {"cell": {"a": 14.309, "b": 6.45, "c": 6.45}, "sites": [["Cs", "8d", 0.3571, 0, 0], ["Ag", "4a", 0, 0, 0], ["F", "8d", 0.1491, 0, 0], ["F", "8f", 0, 0.2307, 0.2307]], "relaxed_in": "r²SCAN", "starting_structure": "a calculated one from the Materials Project"}, "ground_state": {"method": "r²SCAN", "program": "dft", "energy_above_hull_meV_per_atom": 0}, "notes_on_the_results": {"notes": ["By their coarse meshes of k-points, the list's energies can be several meV off.", "The magnetic order is undecided, since the lowest states are too close to rank with confidence. One of them has opposed spins and no net moment, and the values are for another. The pairs that F bridges at over 140° are Ag–F–Ag at 4.56 Å (180°).", "This is the lowest state found from ten collinear starts. The list's distances and energies, per Ag, are from rougher runs with fewer k-points, on the structure relaxed from parallel spins. With the full k-points, and relaxed only where that promised a gain, the best other state lies 0.1 meV per Ag higher. In the rougher runs, an opposed order at +3.9 meV per Ag has a gap in r²SCAN that is 0.09 eV wider than parallel spins'. The list leaves out further states, from +7.9 up.", "Without a U, the gap in r²SCAN of a compound with moments on an open d shell can be several times too narrow."]}}